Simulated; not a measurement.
{"fragment": "SiBr2I2", "formula": "SiBr2I2", "face": "NbSi₂(10-12)", "about": "Part of a network of reactions for the thermal atomic layer deposition of NbSi2 on itself. The slab was cut from the crystal at rev-vdW-DF2's lattice (a = 4.810, c = 6.607 Å), and is 7.6 Å thick, with its lowest 52% of atoms held and Si outermost. In rev-vdW-DF2 it had the lowest surface energy, by only 1 to 3%, of 24 endings of 6 low-index faces that aren't polar, each in its smallest cell, at chemical potentials midway between those of the film's equilibria with its two neighbouring solids. In rev-vdW-DF2's tests of this slab with Cl, CO and an adatom, a finer k-mesh than the energies' moved an energy of adsorption by up to 0.006 eV (0.5%), a wider cell (where the site was the same) by 0.01 eV (1.0%), and more held layers by 0.03 eV (2.5%), where the percentages are of those energies' mean size.", "method": "Plane-wave PAW DFT. rev-vdW-DF2 made the structures and vibrations, from starts that learned potentials proposed, and r²SCAN+rVV10, optB88-vdW and RPBE are single points on those structures. optB88-vdW is close kin to rev-vdW-DF2, so their agreement shows little, and RPBE has no dispersion, so it binds large fragments too weakly. A star marks what is adsorbed. Each fragment is alone in its cell on a clean face, where a film that grows is crowded and rough. Energies are electronic, with no zero-point energy unless they say so. The slab is Nb27Si60, with its lowest 45 atoms held, in a cell of 1.53 nm² by 27.5 Å, with a dipole correction. Its k-mesh is 2×2 shifted for structures and 3×3 shifted for energies, which are extrapolated from a Gaussian smearing of 0.2 eV. Each energy had a search for lower electronic states. rev-vdW-DF2's also tested for a magnet, and the other methods have spin only where it found one. Free molecules and solids were relaxed in rev-vdW-DF2 too, in cells and meshes of their own, and each method has one cutoff for them and the slab. Atoms count as bonded within 1.22 times the sum of their covalent radii plus 0.1 Å, and hollows of different stacking aren't told apart. Wavenumbers are with the slab held still, so by the reduced mass the stretch of a bond to one of its atoms is too low, by up to about half where that atom is much the lighter.", "search": "The learned potential PET-MAD relaxed 112 starts, which were made by bringing the free molecule down onto the face, so a form that lies behind a barrier isn't among them. It then tried 96 changes to the lowest. Another learned potential relaxed 144 more starts. DFT relaxed 5 of the proposed structures.", "known_errors": ["Against 9 binding energies of H, O and small molecules on Ru, Rh and Ir, derived from measurements, the mean absolute error was 0.33 eV (29% of the mean size) in rev-vdW-DF2, 0.49 (43%) in r²SCAN+rVV10, 0.33 (29%) in optB88-vdW and 0.29 (25%) in RPBE. In rev-vdW-DF2, all of them were too strong. RPBE's error is mostly that of NH₃ and two alkanes, which it binds too weakly or not at all. In rev-vdW-DF2, 7 differences between them of over 0.2 eV (0.61 on average) were 25% off, and 100% had the right sign. So rev-vdW-DF2 missed our pass mark (0.2 eV and 25%, with differences under 50% off and 85% right in sign). Trends between faces are barely tested. No measured case had a halogen, a precursor or a large ligand, or was on Mo or a compound.", "A random 75 early fragments were searched again, about three times as hard and from another seed. In rev-vdW-DF2 that found a state over 0.1 eV lower (3% of a mean formation energy) in 6 of them, by at most 0.8 eV. The larger ones among them had had about 50 to 65 starts on PET-MAD, where later ones have 112."], "first_starts_that_became_something_else_on_PET-MAD": {"SiBr2I* + I*": 6}, "adsorption_energy_eV": {"reaction": "SiBr2I2(g) → SiBr2I2*", "rev-vdW-DF2": -0.78, "r²SCAN+rVV10": -0.74, "optB88-vdW": -0.84, "RPBE": 0.33, "range": "1.17 eV, 174% of their mean size (0.10 eV without RPBE)", "signs": "differ, but only by RPBE's"}, "formation_energy_eV": {"reaction": "2 HBr(g) + SiH4(g) + 2 HI(g) → SiBr2I2* + 4 H2(g)", "rev-vdW-DF2": -3.6, "r²SCAN+rVV10": -3.67, "optB88-vdW": -3.74, "RPBE": -2.14, "range": "1.60 eV, 49% of their mean size (0.14 eV without RPBE)", "signs": "agree"}, "desorption": {"about": "Whole, by detailed balance with an ideal gas, assuming that every collision sticks with no barrier, on 15 sites a nm². It may react sooner. The adsorbate's atoms vibrate harmonically on a rigid slab, with imaginary modes and those under 50 cm⁻¹ raised to that, which understates the entropy of what is loosely bound.", "°C": [200, 300, 400], "rev-vdW-DF2_zero_point_change_on_adsorbing_eV": 0.01, "free_energy_of_adsorption_at_10_Pa_eV": {"rev-vdW-DF2": [0.58, 0.85, 1.12], "r²SCAN+rVV10": [0.62, 0.89, 1.16], "optB88-vdW": [0.53, 0.8, 1.06]}, "log10_rate_constant_per_s": {"rev-vdW-DF2": [9.8, 11.0, 11.9], "r²SCAN+rVV10": [10.2, 11.4, 12.2], "optB88-vdW": [9.2, 10.6, 11.5], "range": [1.0, 0.8, 0.7]}, "unbound_at_this_structure_or_too_weakly_bound_for_a_rate_in": ["RPBE"]}, "in_rev-vdW-DF2": {"bonded": "I to 1 Nb and 1 Si", "bonds_to_the_slab_Å": {"I4–Nb(s)": [3.03], "I4–Si(s)": [3.13]}, "own_bonds_Å": {"Br1–Si2": 2.24, "Si2–Br3": 2.23, "Si2–I4": 2.55, "Si2–I5": 2.47}, "bader_charge_e": -0.08, "bader_charges_e": {"Br1": -0.61, "Si2": 1.77, "Br3": -0.61, "I4": -0.3, "I5": -0.33}, "work_function_eV": {"clean": 4.98, "with_it": 4.64}, "d_band_centre_of_the_bonded_atoms_when_clean_eV": 0.64, "largest_move_of_a_slab_atom_Å": 0.12, "wavenumbers_cm-1": "14 17 24 30 36 46 63 83 89 92 106 158 341 409 443", "poses_and_their_eV_above_it_on_the_structures_mesh": [["I to 1 Nb and 1 Si", 0.0], ["I to 1 Nb", 0.0], ["I to 1 Nb; I to 1 Nb and 1 Si", 0.03], ["I to 1 Nb and 1 Si", 0.04], ["I to 1 Nb", 0.09]], "structure_Å": "Br1 0.00 0.00 3.23; Si2 -2.12 0.62 3.61; Br3 -2.38 1.05 5.78; I4 -2.51 2.78 2.31; I5 -3.64 -1.09 2.69; Nb(s) -2.62 2.14 -0.65; Si(s) -1.69 4.68 -0.04"}, "run_times": ["a search for a fragment's poses with the learned potential PET-MAD (92 atoms): 442 s on 16 vCPUs (AMD EPYC).", "relaxations with a learned potential, and not DFT (92 atoms): 17 s on one shared H100.", "rev-vdW-DF2 relaxation of a slab, 6 runs (87 to 92 atoms): 33 to 345 s each on 16 vCPUs (AMD EPYC, Intel Xeon).", "rev-vdW-DF2 single point on a slab, with a search for lower electronic states, 4 runs (87 to 92 atoms): 26 to 355 s each on 16 vCPUs (AMD EPYC).", "r²SCAN+rVV10 single point on a slab, with a search for lower electronic states, 2 runs (87 to 92 atoms): 126 to 167 s each on 16 vCPUs (AMD EPYC).", "optB88-vdW single point on a slab, with a search for lower electronic states, 2 runs (87 to 92 atoms): 63 to 102 s each on 16 vCPUs (AMD EPYC, Intel Xeon).", "RPBE single point on a slab, with a search for lower electronic states, 2 runs (87 to 92 atoms): 49 to 73 s each on 16 vCPUs (AMD EPYC, Intel Xeon).", "rev-vdW-DF2 force constants of an adsorbate by finite differences in the DFT code (92 atoms): 391 s on 16 vCPUs (AMD EPYC)."]}